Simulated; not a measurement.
{"formula": "AgAuI2Cl2", "space_group": "C2/c", "property": "spin–orbit splittings at the band edges", "method": {"name": "r²SCAN with spin–orbit coupling", "program": "dft", "known_error": "In our tests on 11 semiconductors with no atom heavier than tellurium, r²SCAN's split-off energies were typically 5% under the measured ones (in Carrier and Wei, arXiv:cond-mat/0403409), while its gaps are usually too narrow, and its spin splittings have had only one test against measurement (Sakano et al., arXiv:1205.3005)."}, "notes": ["The bands, and so the gap, were made self-consistent with spin–orbit coupling, with no atom moved.", "The crystal has an inversion, which with time reversal keeps every level twofold, so no band's spins are split.", "Coordinates of k are in the reciprocal axes of the conventional cell.", "The remaining notes are on the crystal's structure and ground state.", "r²SCAN+rVV10 puts Cu's and Ag's filled d levels too high, so such a compound's gap is typically 1 to 2 eV too narrow, and can close."], "values": {"r²SCAN_gap_without_the_coupling_eV": 0.83, "r²SCAN_gap_with_the_coupling_eV": 0.81, "valence_top_at": "near k = (0.28, 0.01, 0.08)", "conduction_bottom_at": "near k = (1, 0.08, 0)", "valence_spin_splitting_meV": 0, "valence_spin_splitting_coefficient_α_eV_Å": 0, "conduction_spin_splitting_meV": 0, "conduction_spin_splitting_coefficient_α_eV_Å": 0}, "structure": {"cell": {"a": 13.252, "b": 4.388, "c": 13.389, "beta": 114.53}, "sites": [["Ag", "4e", 0, 0.4456, 0.25], ["Au", "4a", 0, 0, 0], ["I", "8f", 0.1433, 0.3597, 0.6551], ["Cl", "8f", 0.1124, 0.0243, 0.4057]], "relaxed_in": "r²SCAN+rVV10", "starting_structure": "a calculated one, made by putting other elements into a structure from the Materials Project or the Crystallography Open Database and relaxing it with the learned potential PET-OMat"}, "ground_state": {"method": "r²SCAN+rVV10", "program": "dft", "energy_above_hull_meV_per_atom": 5, "magnetic_order": "none"}, "notes_on_the_results": {"notes": ["Without the coupling, neither edge is a threefold level that lies clear of the other bands, so no split-off energy is given."]}, "run_times": {"this_property": ["r²SCAN single point (12 atoms, 36 k-points): 26 s on 4 vCPUs (Intel Xeon).", "r²SCAN single point (12 atoms, 135 k-points): 11 s on 16 vCPUs (Intel Xeon).", "r²SCAN single point with band energies, 3 runs (12 atoms, 100 k-points): from 7 s (bands at 17 k-points) to 25 s (bands at 98 k-points) on 16 vCPUs, summing to 47 s.", "r²SCAN+SOC single point with band energies (12 atoms, 40 k-points, with a search for the band edges over many further k-points): 47 s on 16 vCPUs (Intel Xeon).", "Together these used 30 vCPU-minutes."]}}